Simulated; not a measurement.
{"formula": "RhGeO4", "space_group": "Cmmm", "property": "altermagnetism and spin splitting", "method": {"name": "r²SCAN", "program": "dft", "known_error": "Its classing of a given order agreed with a second analysis for all 137 antiferromagnets in our tests, so it is as sure as the calculated order and structure."}, "notes": ["These values belong to the calculated collinear order, which may well not be the real one, and another order would have others.", "The remaining notes are on the crystal's structure and ground state.", "Without a U, r²SCAN can turn an insulating oxide or halide with moments into a metal.", "r²SCAN can give a metal moments that are too large, or that the real one lacks, and can choose the wrong order."], "caution": "The crystal's structure or ground state is in some doubt; see the notes after the results.", "structure": {"cell": {"a": 6.317, "b": 6.34, "c": 2.979}, "sites": [["Rh", "2a", 0, 0, 0], ["Ge", "2c", 0.5, 0, 0.5], ["O", "4h", 0.2008, 0, 0.5], ["O", "4i", 0, 0.3132, 0]], "relaxed_in": "r²SCAN", "starting_structure": "a calculated one from the Open Quantum Materials Database"}, "values": {"is_altermagnet": false, "largest_spin_moment_within_a_sphere_μB": 0.41}, "ground_state": {"method": "r²SCAN", "program": "dft", "energy_above_hull_meV_per_atom": 69, "magnetic_order": "antiferromagnetic"}, "notes_on_the_results": {"notes": ["In the calculated order, spins are parallel out to 2.98 Å, and opposed in half of the Rh–Rh pairs at 4.48 Å and in half at 5.38 Å. The real crystal's pattern can be another.", "It isn't an altermagnet, since a translation takes one spin's atoms to the other's, which makes the two spins' bands the same at every k-point. None of the orders that were searched is one.", "The remaining notes are on the crystal's structure and ground state.", "Another structure of this formula, one from Alexandria in space group I4_1md, lies 47 meV per atom below the crystal.", "The ground state leaves out spin–orbit coupling, which is strong on Rh, and can change or remove the moments, and with them the order and any gap."]}}